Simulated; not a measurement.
{"formula": "CaZnGa4", "space_group": "Cmcm", "property": "plasma frequency and Fermi velocity", "method": {"name": "r²SCAN", "program": "The DFT code and BoltzTraP2 26.3.1", "known_error": "In our tests on 28 metals, its plasma frequencies missed the measured ones by 13% in the median and were mostly too high, most of all in the magnets Fe and FeSn, at 1.7 and 2.6 times the measured."}, "notes": ["BoltzTraP2 interpolated the bands from 2882 irreducible k-points. The sums over the Fermi surface are at 300 K, without spin–orbit coupling. The plasma frequency is Drude's, unscreened. All electrons are taken to have one mean free path λ, which isn't calculated. Correlations that make electrons heavier are left out."], "values": {"plasma_frequency_eV": 5.29, "rms_fermi_velocity_1e5_m_per_s": 8.3, "resistivity_times_mean_free_path_1e-16_ohm_m2": 15.7, "lowest_plasma_frequency_eV": 4.73, "highest_plasma_frequency_eV": 5.96, "resistivity_times_mean_free_path_along_best_axis_1e-16_ohm_m2": 13.2, "resistivity_times_mean_free_path_along_worst_axis_1e-16_ohm_m2": 18.8}, "structure": {"cell": {"a": 4.154, "b": 16.178, "c": 6.734}, "sites": [["Ca", "4c", 0, 0.3841, 0.25], ["Zn", "4c", 0, 0.7335, 0.25], ["Ga", "4a", 0, 0, 0], ["Ga", "4c", 0, 0.5703, 0.25], ["Ga", "8f", 0, 0.1719, 0.0567]], "relaxed_in": "r²SCAN", "starting_structure": "a calculated one from the Alexandria database"}, "ground_state": {"method": "r²SCAN", "program": "dft", "energy_above_hull_meV_per_atom": 106, "magnetic_order": "none"}, "notes_on_the_results": {"notes": ["The plasma frequency is 5.96 eV along a, 5.11 along c and 4.73 along b, with a root mean square of 5.29. On their own k-mesh, these sums have 0.29 states per eV and atom at the Fermi level.", "The resistivity times λ is 13.2 × 10⁻¹⁶ Ω m² along a, 16.2 along c and 18.8 along b, with a harmonic mean of 15.7."]}, "run_times": {"this_property": ["r²SCAN single point with band energies, 10 runs (12 atoms, 200 k-points): from 11 s (bands at 80 k-points) to 49 s (bands at 1,441 k-points) on 16 vCPUs (AMD EPYC), summing to 4.0 min.", "BoltzTraP2, band interpolation and Boltzmann transport, 5 runs (12 atoms): from 6 s (7 bands, 80 irreducible k-points) to 63 s (8 bands, 2,882 irreducible k-points) on 4 vCPUs (AMD EPYC), summing to 1.8 min.", "Together these used 71 vCPU-minutes."]}}